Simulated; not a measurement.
{"formula": "Y2Pd2Sn", "space_group": "P4/mbm", "property": "optical response and colour of a metal", "method": {"name": "r²SCAN", "program": "dft", "known_error": "In our tests on 21 metals, its reflectance near 633 nm missed the measured one by 4 percentage points in the median, but by 19 to 28 in copper, TiN and AuAl₂, and in an earlier test by 38 in VN."}, "notes": ["The spectrum is that of independent particles, without local fields or spin–orbit coupling. The free electrons' damping isn't calculated, but taken as 0.1 eV. The transitions between bands are smeared by 0.1 eV, and their lifetimes, which would smooth peaks and dips, are left out.", "A reflectance is a flat surface's at normal incidence, and the colour is that of its mirror reflection in daylight. They and ε are means over polarisations. The film is free-standing and has that mean ε, and the sunlight is AM1.5G. The sphere is far smaller than the wavelength, and a value for a range is a mean over photon energy. The dip is the lowest clear local minimum from 390 to 750 nm, and its place is only rough.", "The lowest plasmon is taken as the first energy at which ε₁ rises through zero with an ε₂ under 2, or under 5 if that zero is sharp. The strongest peak of energy loss can lie far higher. Over 8 eV ε₁ often grazes zero, so the plasmon can be many eV wide, and another zero could have counted. Its energy hasn't been tested against measurement."], "caution": "The crystal's structure or ground state is in some doubt; see the notes after the results.", "structure": {"cell": {"a": 7.673, "c": 3.722}, "sites": [["Y", "4g", 0.1748, 0.6748, 0], ["Pd", "4h", 0.3731, 0.8731, 0.5], ["Sn", "2b", 0, 0, 0.5]], "relaxed_in": "r²SCAN", "starting_structure": "a calculated one from the Alexandria database"}, "values": {"unscreened_plasma_energy_of_free_electrons_eV": 4.18, "least_unscreened_plasma_energy_over_polarisations_eV": 3.41, "polarisation_of_plasmon_and_onset": "along c", "lowest_plasmon_eV": 12.3, "interband_onset_eV": null, "reflectance_percent": {"450 nm": 48, "550 nm": 47, "633 nm": 49, "650 nm": 50}, "permittivity_at_633_nm": {"ε1": 1.2, "ε2": 16}, "dip_in_reflectance": {"wavelength_nm": 540, "reflectance_percent": 47}, "interband_ε2": {"0.5 eV": 54, "0.75 eV": 48, "1 eV": 35, "1.25 eV": 20, "1.5 eV": 16, "2 eV": 16, "3 eV": 16, "5 eV": 6.3}, "colour_CIELAB": {"L*": 75, "a*": 1, "b*": 0, "C*": 2}, "sunlight_absorbed_by_an_opaque_piece_percent": 43, "daylight_through_a_10_nm_film_percent": 28, "width_of_hyperbolic_range_eV": 0.0, "absorption_of_a_small_sphere_in_water_um2_per_um3": {"400 to 700 nm": 16, "700 to 1350 nm": 6.6}, "mean_interband_ε2_from_800_to_2500_nm": 34}, "ground_state": {"method": "r²SCAN", "program": "dft", "energy_above_hull_meV_per_atom": 0, "magnetic_order": "none"}, "notes_on_the_results": {"notes": ["The free electrons' plasma energy is 4.18 eV (3.4 across c and 5.4 along c). The plasmon is given for light polarised along c, where the crystal conducts best. That polarisation's ε₁ first rises through zero at 2.06 eV, but with an ε₂ of 11 that is too damped to count as a plasmon. The lowest zero that is sharp, or has little loss, is the plasmon at 12.30 eV.", "For light polarised along c, the ε₂ of the transitions between bands is already over 1 at 0.3 eV, the lowest energy that is looked at, so no onset is given. A clear window, in which it stays under 1 just above the plasmon, is looked for only where the plasmon lies under 5 eV.", "At 633 nm, by axis, ε is 2.4 + 19i across c and −1.2 + 11i along c. Depending on the polarisation, it reflects 50% across c and 47% along c, a contrast of 4 points by the unrounded values.", "The absorption of a small sphere of it in water has no strong, clear peak between 0.5 and 5 eV, but rises to 79 μm² per μm³ by 5 eV. The sphere's plasmon needs ε₁ near −3.5 and a small ε₂.", "From 1.45 eV to 2.06 eV, ε₁ is negative for one polarisation and positive for another, and that is the widest of several such stretches. But to count as hyperbolic it has to be larger in size than ε₂ in both, and no such range is 0.05 eV wide. Within that stretch it comes nearest at 1.93 eV, where ε is 2.3 + 18i across c and −1.5 + 11i along c.", "The remaining notes are on the crystal's structure and ground state.", "Learned potentials relaxed some other structures of this formula and put them higher, and DFT didn't calculate them, so one may still be lower."]}, "run_times": {"this_property": ["r²SCAN single point with independent-particle optics (10 atoms, 256 k-points, 178 bands, k·p interpolation between the k-points): 2.5 min on 4 vCPUs (AMD EPYC)."]}}